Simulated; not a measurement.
{"formula": "HfSi", "space_group": "Cmcm", "property": "surface energy and work function", "of": {"face": "(0 1 0)", "termination": "Si, with Hf at 0.66 Å beneath it as cut"}, "method": {"name": "r²SCAN on a slab", "program": "dft", "known_error": "In our r²SCAN tests, work functions were 0.2 eV too low on average and up to 0.7 (37 faces of 16 crystals), and five elements' mean surface energies within 21% of measurement; compounds' are untested."}, "notes": ["The surface stress is rough: in our test on one face of a metal, it went from 0.8 to 1.9 N/m with the mesh and the thickness.", "The cut breaks 29.0 Hf–Si (2.87 Å), 14.5 Hf–Hf (3.41 Å) and 14.5 Si–Si (2.42 Å) bonds per nm², for the two new faces together.", "The slab is bare and stoichiometric. A learned potential (PET-OMat) chose its cut and starting positions, from which r²SCAN relaxed it. A reconstruction may have been missed, and no other thickness was tried.", "The values leave out spin–orbit coupling."], "structure": {"cell": {"a": 3.695, "b": 9.798, "c": 3.727}, "sites": [["Hf", "4c", 0, 0.146, 0.25], ["Si", "4c", 0, 0.4213, 0.25]], "relaxed_in": "r²SCAN", "starting_structure": "a calculated one from the Alexandria database", "slab": {"atoms": 12, "thickness_A": 14.7, "surface_cell": {"a": 3.7, "b": 3.73, "gamma": 90.0}}}, "values": {"surface_energy_J_per_m2": 1.83, "work_function_eV": 4.51, "tensile_surface_stress_averaged_over_directions_N_per_m": 2.3, "outer_atoms_move_out_from_slab_middle_A": {"Si": -0.01}}, "ground_state": {"method": "r²SCAN", "program": "dft", "energy_above_hull_meV_per_atom": 0, "magnetic_order": "none"}, "run_times": {"this_property": ["The learned potential PET-OMat, first guess at the structure, which DFT may not use (4 atoms): 10 s on 4 vCPUs (Intel Xeon).", "The learned potential PET-OMat, screening and relaxations of candidate slabs, 3 runs (at most 112 atoms): from 18 s (1 face) to 65 s (13 faces) on 16 vCPUs, summing to 1.8 min.", "r²SCAN relaxation in a fixed cell, 3 runs (cell with vacuum): from 17 s (12 atoms, 100 k-points, 5 steps) to 53 s (24 atoms, 49 k-points, 6 steps) on 16 vCPUs (AMD EPYC), summing to 94 s.", "r²SCAN single point, 3 runs (cell with vacuum): from 11 s (12 atoms, 225 k-points) to 61 s (24 atoms, 121 k-points) on 16 vCPUs (AMD EPYC), summing to 94 s.", "r²SCAN single point, 3 runs (4 atoms): from 30 s (4,050 k-points) to 63 s (3,146 k-points) on 4 vCPUs (AMD EPYC), summing to 2.2 min.", "Together these used 88 vCPU-minutes.", "These runs were for 3 cuts of its faces together."]}}